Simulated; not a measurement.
{"formula": "Sc2Cu2Ga", "space_group": "P4/mbm", "property": "optical response and colour of a metal", "method": {"name": "r²SCAN", "program": "dft", "known_error": "In our tests on 21 metals, its reflectance near 633 nm missed the measured one by 4 percentage points in the median, but by 19 to 28 in copper, TiN and AuAl₂, and in an earlier test by 38 in VN."}, "notes": ["The spectrum is that of independent particles, without local fields or spin–orbit coupling. The free electrons' damping isn't calculated, but taken as 0.1 eV. The transitions between bands are smeared by 0.1 eV, and their lifetimes, which would smooth peaks and dips, are left out.", "A reflectance is a flat surface's at normal incidence, and the colour is that of its mirror reflection in daylight. They and ε are means over polarisations. The film is free-standing and has that mean ε, and the sunlight is AM1.5G. The sphere is far smaller than the wavelength, and a value for a range is a mean over photon energy.", "r²SCAN puts the filled d bands of Cu too high, so any transitions from them begin too low, in a true metal by some tenths of an eV.", "The lowest plasmon is taken as the first energy at which ε₁ rises through zero with an ε₂ under 2, or under 5 if that zero is sharp. The strongest peak of energy loss can lie far higher."], "values": {"unscreened_plasma_energy_of_free_electrons_eV": 4.54, "least_unscreened_plasma_energy_over_polarisations_eV": 3.68, "polarisation_of_plasmon_and_onset": "along c", "lowest_plasmon_eV": 6.65, "interband_onset_eV": null, "reflectance_percent": {"450 nm": 51, "550 nm": 49, "633 nm": 55, "650 nm": 56}, "permittivity_at_633_nm": {"ε1": -2.3, "ε2": 18}, "interband_ε2": {"0.5 eV": 44, "0.75 eV": 35, "1 eV": 31, "1.25 eV": 25, "1.5 eV": 17, "2 eV": 17, "3 eV": 11, "5 eV": 7.6}, "plasmonic_quality_−ε1/ε2_at_633_nm": 0.13, "colour_CIELAB": {"L*": 76, "a*": 2, "b*": 0, "C*": 2}, "sunlight_absorbed_by_an_opaque_piece_percent": 40, "daylight_through_a_10_nm_film_percent": 28, "width_of_hyperbolic_range_eV": 0.0, "absorption_of_a_small_sphere_in_water_um2_per_um3": {"400 to 700 nm": 19, "700 to 1350 nm": 5.3}, "mean_interband_ε2_from_800_to_2500_nm": 29}, "structure": {"cell": {"a": 6.928, "c": 3.49}, "sites": [["Sc", "4g", 0.1725, 0.6725, 0], ["Cu", "4h", 0.3746, 0.8746, 0.5], ["Ga", "2b", 0, 0, 0.5]], "relaxed_in": "r²SCAN", "starting_structure": "a calculated one from the Alexandria database"}, "ground_state": {"method": "r²SCAN", "program": "dft", "energy_above_hull_meV_per_atom": 47, "magnetic_order": "none"}, "notes_on_the_results": {"notes": ["The free electrons' plasma energy is 4.54 eV (3.7 across c and 5.9 along c). The plasmon is given for light polarised along c, where the crystal conducts best. That polarisation's ε₁ first rises through zero at 2.12 eV, but with an ε₂ of 7.7 that is too damped to count as a plasmon. The lowest zero that is sharp, or has little loss, is the plasmon at 6.65 eV. By axis, the lowest plasmons are: none under 8 eV (a zero at 1.50 eV is too damped) across c and 6.65 eV (a zero at 2.12 eV is too damped) along c.", "Up to 8 eV, the mean ε₂ of the transitions between bands has a local peak of 6.3 at 7.0 eV. For light polarised along c, the ε₂ of the transitions between bands is already over 1 at 0.3 eV, the lowest energy that is looked at, so no onset is given. A clear window, in which it stays under 1 just above the plasmon, is looked for only where the plasmon lies under 5 eV.", "At 633 nm, depending on the polarisation, it reflects 58% across c and 48% along c, a contrast of 10 points.", "The absorption of a small sphere of it in water has no strong, clear peak between 0.5 and 5 eV, but rises to 69 μm² per μm³ by 5 eV. The sphere's plasmon needs ε₁ near −3.5 and a small ε₂.", "From 2.13 eV to 2.89 eV, ε₁ is negative for one polarisation and positive for another, and that is the widest of several such stretches. But to count as hyperbolic it has to be larger in size than ε₂ in both, and no such range is 0.05 eV wide. Within that stretch it comes nearest at 2.68 eV, where ε is −4.8 + 14i across c and 3.0 + 12i along c."]}, "run_times": {"this_property": ["r²SCAN single point with independent-particle optics (10 atoms, 350 k-points, 175-point k-mesh for the optics, 147 bands, k·p interpolation between the k-points): 75 s on 4 vCPUs (AMD EPYC)."]}}